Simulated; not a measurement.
{"formula": "CaAl2SiN4", "space_group": "Pmn2_1", "property": "spin–orbit splittings at the band edges", "method": {"name": "r²SCAN with spin–orbit coupling", "program": "dft", "known_error": "In our tests on 11 semiconductors with no atom heavier than tellurium, r²SCAN's split-off energies were typically 5% under the measured ones (in Carrier and Wei, arXiv:cond-mat/0403409), while its gaps are usually too narrow, and its spin splittings have had only one test against measurement (Sakano et al., arXiv:1205.3005)."}, "notes": ["The bands, and so the gap, were made self-consistent with spin–orbit coupling, with no atom moved.", "Coordinates of k are in the reciprocal axes of the conventional cell.", "The remaining notes are on the crystal's structure and ground state.", "The gap in r²SCAN is typically 20 to 30% too narrow, by our tests."], "structure": {"cell": {"a": 6.695, "b": 5.359, "c": 5.097}, "sites": [["Ca", "2a", 0, 0.17, 0], ["Al", "4b", 0.2487, 0.3364, 0.4801], ["Si", "2a", 0, 0.8059, 0.4777], ["N", "2a", 0, 0.1369, 0.5259], ["N", "2a", 0, 0.7546, 0.1369], ["N", "4b", 0.2034, 0.656, 0.6167]], "relaxed_in": "r²SCAN", "starting_structure": "a calculated one from the Alexandria database"}, "values": {"r²SCAN_gap_without_the_coupling_eV": 3.76, "r²SCAN_gap_with_the_coupling_eV": 3.76, "valence_top_at": "near k = (0, 0.5, 0.17)", "conduction_bottom_at": "Γ", "valence_spin_splitting_meV": 0, "conduction_spin_splitting_meV": 0, "conduction_spin_splitting_coefficient_α_eV_Å": "under 0.05"}, "ground_state": {"method": "r²SCAN", "program": "dft", "energy_above_hull_meV_per_atom": 91, "magnetic_order": "none"}, "notes_on_the_results": {"notes": ["Without the coupling, neither edge is a threefold level that lies clear of the other bands, so no split-off energy is given.", "Spins at the valence edge: the band's two branches lie within 1 meV of each other. The edge is a valley away from the k-points at which time reversal makes them meet, so it has no linear coefficient.", "Spins at the conduction edge: the band's two branches lie within 1 meV of each other. Near Γ they have no splitting that is linear in k, or one with a coefficient under 0.05 eV Å."]}, "run_times": {"this_property": ["r²SCAN+SOC single point with band energies (16 atoms, 54 k-points, with a search for the band edges over many further k-points): 30 s on 16 vCPUs (AMD EPYC)."]}}